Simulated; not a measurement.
{"formula": "AcCoF6", "space_group": "C2/m", "property": "refractive index and optical absorption", "method": {"name": "r²SCAN+U by independent particles, moved to HSE06's gap, without excitons, local fields, phonons or spin–orbit coupling", "program": "dft", "known_error": "We have no test on magnets, and in our tests on 54 other crystals with direct gaps over 1.2 eV, it missed the refractive index measured below the gap by 3% on average."}, "notes": ["In a magnet one shift for all transitions is crude, and those within an ion's own shell, which colour many such crystals, are missing.", "The onsets share the error of HSE06's gap. In our tests on 44 magnetic insulators of 3d metals, HSE06 missed the measured gap, mostly an edge of absorption, by 0.7 eV on average, and was usually too wide.", "The remaining notes are on the crystal's structure and ground state.", "In our tests on five chlorides and bromides, the gap in r²SCAN with a U was up to 1.5 eV too narrow. We have tested no fluoride, whose gap may be several eV too narrow.", "r²SCAN+U can choose the wrong magnetic order, or give one to a crystal that really has none."], "values": {"refractive_index_at_long_wavelengths": 1.64, "electronic_permittivity": 2.69, "refractive_index_at_589_nm": 1.66, "refractive_index_at_589_nm_by_polarisation": {"along b": 1.62, "nearly perpendicular to the ab plane": 1.64, "at 5° from a": 1.71}, "birefringence_at_long_wavelengths": 0.079, "birefringence_at_589_nm": 0.089, "abbe_number": 40, "onset_of_direct_absorption_at_1_per_μm_eV": 4.3, "onset_above_band_gap_eV": 0.09, "onset_of_direct_absorption_at_10_per_μm_eV": 5.01, "direct_absorption_at_589_nm_per_μm": 0, "efficiency_of_an_ideal_solar_cell_0.5_μm_thick_by_direct_absorption_percent": 0.0}, "structure": {"cell": {"a": 6.096, "b": 7.077, "c": 4.898, "beta": 102}, "sites": [["Co", "2a", 0, 0, 0], ["Ac", "2d", 0, 0.5, 0.5], ["F", "4i", 0.2876, 0, 0.9324], ["F", "8j", 0.1121, 0.1815, 0.2914]], "relaxed_in": "r²SCAN+U (U = 2.3 eV on Co)", "starting_structure": "a calculated one from the Alexandria database"}, "ground_state": {"method": "r²SCAN+U", "program": "dft", "energy_above_hull_meV_per_atom": 15, "magnetic_order": "antiferromagnetic"}, "notes_on_the_results": {"notes": ["Every transition is moved up by 1.60 eV, which makes the least direct gap 4.26 eV, as in HSE06. The band gap in HSE06 is 4.22 eV, and without phonons nothing is absorbed between the two.", "The transition across r²SCAN+U's least direct gap is forbidden or nearly so: its Kane energy 2|p|²/m is under 0.01 eV. No transition at that point up to 3.0 eV higher has a mean Kane energy of 1 eV.", "Some polarisation reaches 1 per μm at 4.29 eV, and at 4.39 eV all of them do, a spread of 0.10 eV. The first polarisation lies at 37° from c and the last along b, 90° apart.", "Up to 11 eV, the mean ε₂, smoothed by 0.1 eV, has peaks of 1.4 at 5.3 eV, 1.3 at 6.1 eV, 1.2 at 6.7 eV and 1.5 at 8.0 eV."]}, "run_times": {"this_property": ["HSE06 single point with band energies (32 atoms, 12 k-points, bands at 2 k-points, spin-polarised): 66 s on 32 vCPUs (Intel Xeon).", "r²SCAN+U single point with independent-particle optics, 2 runs (32 atoms, 108 k-points, spin-polarised): 1.8 min (1 k-point for the optics, 117 empty bands) and 81 min (159 empty bands, k·p interpolation between the k-points) on 16 vCPUs (Intel Xeon).", "Together these used 23 vCPU-hours."]}}